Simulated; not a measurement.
{"property": "binding of a point defect to a dislocation", "host": "InP", "host_structure": "zinc-blende", "dislocation": "Lomer edge dislocation", "burgers_vector": "1/2⟨110⟩, 4.18 Å long", "line": "⟨110⟩", "glide_plane": "{001}", "core": "P core", "form": "5/7 ring (rings as seen along the line)", "defect": "In vacancy", "series": ["Substitutes for In, and its vacancy, at the Lomer edge dislocation (P core) in InP, by defect", "In vacancy at the dislocations of InP, by dislocation"], "definition": "The defect's energy in the perfect crystal less that at its best place found at the core, each over the same cell without it, so that a positive value means attraction. The defect is defined by the atoms added and removed, and may take any shape. The main value has the Fermi level at the middle of each method's own gap, and on each side the charge that HSE06 makes stable there, among those found. The cores' own bands keep their filling.", "cell": "A periodic cell of 560 atoms, 16.7 Å long along the line, has two straight dislocations of opposite sign. Each lies 21 Å from the nearest other, and the cell was strained to cancel its mean stress, except along the line. The two cores are chemically unlike, and can carry opposite charges, which shifts each one's electrostatic potential. One dislocation takes the defect.", "method": "Plane-wave PAW DFT in our DFT code, at 0 K, with no vibrations or spin–orbit coupling. Every run has a cutoff of 330 eV (the middle of its fade, and below the program's default for many elements) and Gaussian smearing of 0.01 eV. r²SCAN relaxed the structures, at its own lattice. The values in HSE06 and a dielectric-dependent r²SCAN hybrid (10.3% exact exchange, which is 1/ε∞ in r²SCAN) are single points on those. Each supercell's energy follows our DFT code's search for lower electronic states, magnetic ones included. The reference is a perfect supercell of 576 atoms with the same length along the line. Forces are under 0.02 eV/Å, at the k-point (¼, ¼, ¼). Charged cells have Kumagai and Oba's correction, with r²SCAN's static permittivity (a mean of 12.7), and the two cells are aligned by the potential at the atoms farthest from the cores. A charge counts only where our own test finds its carriers bound to the defect, and not spread through the cell or along a core. A carrier that only a hybrid's own relaxation would trap is missed.", "search": "At the core the learned potential PET-MAD made 55 relaxations, from unlike sites and from random leaps. At each charge of the main search another learned potential relaxed 35 starts. In 108 more in all, a neighbour had filled the vacancy. DFT relaxed 26 structures: the lowest of those and some sites picked for their strain or bonding, and at other charges its own lowest and some with a bond opened. The perfect crystal was searched likewise, with 25 in DFT.", "known_errors": "This kind of calculation missed its small check against measurements. In Si, r²SCAN binds neutral O 44% and neutral B 90% more strongly than measured, and neutral Au 53% more weakly, though measurements average over sites. A weaker check of sites, mostly against images of nitride alloys, passed with 9 of 10: in eight cases in GaN, AlN and diamond (four from one experiment) r²SCAN puts the solute on the observed side of the core, as its size alone would, and in GaN it picks the dislocation that gathers more Al, but not the one that gathers more Mg. Binding energies in other hosts, and the charge levels, are unchecked. In 15 repeats, a cell with 1.8 times the atoms changed r²SCAN's binding by 0.025 eV (3%) on average, and by up to 0.08 eV (20%) for a charged dopant in GaAs. In 5, a longer line changed it by 0.016 eV (1%) on average. In 29 random cases, two searches from different seeds, one twice as wide and neither with exchanges of atoms, gave main values within 0.05 eV in 25. For a vacancy and an interstitial in SiC they differed by 0.6 and 0.7 eV (19 and 66%). In 6 cases the energy at some charge differed by over 0.1 eV, so the other charges and the levels are less sure. On 67 bindings in 14 semiconductors, r²SCAN in VASP differed by 0.024 eV (2%) on average, and at most by 0.18 eV (43%), for Cu in InP. That leaves out five in which VASP ended in another spin state, and those in which it gave no value. In 58 tests of r²SCAN, PBEsol and RPBE on small cells, these settings gave forces within 0.5% of those at 600 eV with the default cores.", "doubts": ["A charged defect's binding here includes the electrostatic potential of a charged line, which depends on the distance to the other core, and in a real crystal on its screening.", "Some of these results are doubtful; see the notes after them."], "charge": {"at_the_core": 1, "in_the_perfect_crystal": 1}, "binding_energy_eV": {"r²SCAN": 2.23, "HSE06": 2.28, "dielectric-dependent r²SCAN hybrid": 2.28}, "agreement": "All find attraction. They span 0.05 eV, or 2% of their mean size.", "by_charge": {"+3": {"r²SCAN at the core": "changes the other dislocation's bonds, probably by passing carriers to it", "r²SCAN in the perfect crystal": "1 P + 3 In at 2.58–3.09 Å from the defect's middle, 0.0 μB"}, "+2": {"r²SCAN at the core": "not calculated", "r²SCAN in the perfect crystal": "3 In + 1 P at 2.59–2.72 Å from the defect's middle, 1.0 μB, and metastable, as freeing carriers to a band gains 0.14 eV"}, "+1": {"r²SCAN at the core": "3 In + 1 P at 2.04–2.44 Å from the defect's middle, 0.0 μB", "r²SCAN in the perfect crystal": "3 In + 1 P at 2.10–2.80 Å from the defect's middle, 0.0 μB", "binding_eV": {"r²SCAN": 2.23, "HSE06": 2.28}}, "0": {"r²SCAN at the core": "leaves electrons in a band", "r²SCAN in the perfect crystal": "3 In + 1 P at 1.89–2.63 Å from the defect's middle, 1.0 μB"}, "−1": {"r²SCAN at the core": "2 In + 2 P at 2.11–2.62 Å from the defect's middle, 0.0 μB", "r²SCAN in the perfect crystal": "4 P at 2.24–2.58 Å from the defect's middle, 2.0 μB, and metastable, as freeing carriers to a band gains 0.08 eV"}, "−2": {"r²SCAN at the core": "leaves electrons in a band", "r²SCAN in the perfect crystal": "4 P at 2.24–2.59 Å from the defect's middle, 1.0 μB"}, "−3": {"r²SCAN at the core": "4 P at 2.34–2.76 Å from the defect's middle, 0.0 μB, and metastable, as freeing carriers to a band gains 0.08 eV", "r²SCAN in the perfect crystal": "4 P at 2.24 Å from the defect's middle, 0.0 μB"}}, "charge_levels": {"about": "Transitions between the charges that count, in eV above the perfect crystal's valence edge, so with no shallow, hydrogen-like ones. HSE06 has only the charges that r²SCAN makes stable in or near its gap, at the core or in the crystal. The core's are given only within the window in which the clean core stays neutral, as judged by the clean array's bands and by opening a bond to trap two carriers.", "r²SCAN": {"crystal's_gap": 1.03, "in_the_perfect_crystal": {"+3/+1": 0.07, "+1/−3": 0.79}, "window": [0.37, 0.61], "at_the_core": "none found", "binding_eV_with_the_Fermi_level_at_the_window's_ends": [2.23, 2.23]}, "HSE06": {"crystal's_gap": 1.36, "in_the_perfect_crystal": {"+3/+1": 0.39, "+1/−3": 1.08}, "window": [0.44, 0.91], "at_the_core": "none found", "binding_eV_with_the_Fermi_level_at_the_window's_ends": [2.28, 2.28]}}, "by_place": {"about": "r²SCAN's binding at each unlike place that it relaxed, with the charge −3 there and in the perfect crystal. It leaves out 3 where the defect didn't hold that charge or the other dislocation changed, which may be lower. ", "columns": ["x from the core's middle (Å)", "y", "the clean site's volume (% over the crystal's)", "nearest atoms", "binding (eV)"], "rows": [[2.7, -1.7, 7.1, "4 P at 2.34–2.76 Å from the defect's middle", 1.69], [0.0, -4.6, 14.6, "4 P at 2.40–2.74 Å from the defect's middle", 1.61], [-1.8, 1.7, -5.1, "4 P at 1.87–2.36 Å from the defect's middle", 1.29], [-10.2, 7.1, -0.2, "4 P at 2.10–2.33 Å from the defect's middle", 0.19, "between the dislocations"]]}, "structures_in_r²SCAN": {"about": "Of the main states. Atoms are given in Å from the middle of the defect, with z along the line, and at the core y normal to {001}. The crystal's nearest neighbours are 2.56 Å apart.", "clean_core": {"period_ang": 4.18, "in_8.35_ang_of_line": {"rings_of_3_4_5_or_7_atoms": {"5": 4, "7": 4}, "atoms_without_their_four_usual_neighbours": {"P bonded to 3 In and 1 P": 4}}, "shortest_and_longest_bonds_ang": {"In–P": [2.47, 2.72], "P–P": [2.23, 2.23]}, "least_and_greatest_bond_angle_deg": [92, 129]}, "at_the_core": {"ang_from_the_core's_middle": 3.4, "side": "the extra half-plane's (compressed)", "nearest_atoms": "3 In + 1 P at 2.04–2.44 Å from the defect's middle", "moment_added_to_the_cell_muB": 0.0, "charge_correction_eV": 0.06, "shape": "An atom of the other element has filled the vacancy, which leaves an antisite and a vacancy of that element.", "atoms": ["In 0.00 0.89 1.83", "In -1.50 -1.46 0.24", "In 1.50 -1.46 0.23", "P 0.00 1.20 -2.12", "P 1.12 -2.92 -1.90", "P -1.12 -2.93 -1.90", "P 1.96 2.48 1.98", "P -1.96 2.47 1.98", "P 3.72 -0.36 0.02", "P -3.72 -0.36 0.02", "P -1.79 2.51 -2.19", "P 1.79 2.51 -2.19", "P 1.11 -3.11 2.20", "P -1.11 -3.11 2.20", "P 0.00 0.19 -4.06", "P 0.00 -0.04 4.17", "In 2.01 3.94 -0.06", "In -2.01 3.94 -0.06", "In -3.87 1.04 -2.09", "In 3.87 1.04 -2.09"]}, "in_the_perfect_crystal": {"nearest_atoms": "3 In + 1 P at 2.10–2.80 Å from the defect's middle", "moment_added_to_the_cell_muB": 0.0, "charge_correction_eV": 0.06, "shape": "An atom of the other element has filled the vacancy, which leaves an antisite and a vacancy of that element.", "atoms": ["In -0.95 0.47 1.82", "In -0.04 -2.10 0.27", "P -1.23 0.89 -2.16", "In 2.66 0.89 0.08", "P -1.14 3.13 1.97", "P 1.11 -3.21 -1.88", "P -3.38 0.16 -2.22", "P -3.50 -0.02 2.03", "P -2.34 -3.31 0.03", "P -0.22 0.16 -4.05", "P -1.28 3.15 -2.24", "P 3.57 -0.01 -2.08", "P 2.37 3.39 -0.01", "P 0.01 -0.04 4.18", "P 1.20 -3.39 2.14", "P 3.64 -0.04 2.18"]}}, "notes_on_the_results": {"doubts": ["So whatever happens over about 5 Å from a core may owe more to the cell than to a lone dislocation."]}, "run_times": ["r²SCAN relaxation of the host alone in the dipole's cell, with a search for lower electronic states, in our DFT code (560 atoms): 52 s on one H200.", "a search of a defect's sites and shapes, with the learned potential PET-MAD, 2 runs (560 to 576 atoms): 284 to 350 s each on 16 vCPUs (AMD EPYC).", "r²SCAN relaxation of the defect in the dipole's cell, with a search for lower electronic states, in our DFT code, 26 runs (559 atoms): 48 to 129 s each on one H100.", "relaxations with a learned potential, and not DFT, 21 runs (559 to 575 atoms): 4 to 14 s each on one shared H100.", "HSE06 single point of the defect in the dipole's cell, with a search for lower electronic states, in our DFT code, 3 runs (559 atoms): 117 to 121 s each on one H100.", "HSE06 single point of the host alone in the dipole's cell, with a search for lower electronic states, in our DFT code (560 atoms): 99 s on one H200.", "r²SCAN relaxation of carriers that the clean core traps, in the dipole's cell, with a search for lower electronic states, in our DFT code, 2 runs (560 atoms): 76 to 107 s each on one H200.", "dielectric-dependent r²SCAN hybrid single point of the defect in the dipole's cell, with a search for lower electronic states, in our DFT code (559 atoms): 137 s on one H100.", "dielectric-dependent r²SCAN hybrid single point of the host alone in the dipole's cell, with a search for lower electronic states, in our DFT code (560 atoms): 132 s on one H200.", "r²SCAN relaxation of the host alone in the perfect supercell, with a search for lower electronic states, in our DFT code (576 atoms): 46 s on one H100.", "r²SCAN relaxation of the defect in the perfect supercell, with a search for lower electronic states, in our DFT code, 11 runs (575 atoms): 55 to 351 s each on one H200.", "r²SCAN relaxation of the defect in the perfect supercell, with a search for lower electronic states, in our DFT code, 14 runs (575 atoms): 50 to 121 s each on one H100.", "HSE06 single point of the defect in the perfect supercell, with a search for lower electronic states, in our DFT code, 2 runs (575 atoms): 114 to 126 s each on one H100.", "HSE06 single point of the host alone in the perfect supercell, with a search for lower electronic states, in our DFT code (576 atoms): 111 s on one H200.", "HSE06 single point of the defect in the perfect supercell, with a search for lower electronic states, in our DFT code (575 atoms): 113 s on one H200.", "dielectric-dependent r²SCAN hybrid single point of the defect in the perfect supercell, with a search for lower electronic states, in our DFT code (575 atoms): 159 s on one H100.", "dielectric-dependent r²SCAN hybrid single point of the host alone in the perfect supercell, with a search for lower electronic states, in our DFT code (576 atoms): 148 s on one H200."]}